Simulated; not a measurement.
{"formula": "MgMnVS4", "space_group": "Imm2", "property": "phonon spectrum", "method": {"name": "harmonic phonons by finite displacements in r²SCAN", "program": "The DFT code for the forces and phonopy 4.13 for the interpolation, with our own scripts for the force constants and sums", "known_error": "In our tests on crystals that r²SCAN makes magnetic metals, the highest optical frequency at Γ, without any longitudinal shift, was typically 4% from the measured one and at worst 19% (12 crystals), but it gave a stable ferromagnet (hcp Co) a large imaginary mode in two programs."}, "notes": ["The force constants are from frozen waves at 5 distinct wavevectors, on a superlattice that is at least 14 Å across.", "The electrons are smeared by 0.15 eV, which weakens any anomaly that comes from the Fermi surface.", "The sums over the modes are given whether or not the crystal survives to each temperature, and leave out anharmonicity, thermal expansion, the electrons' part and the spins' part.", "The k-points can move a metal's low modes far: in our tests a denser mesh raised one by half in one metal, and made a large imaginary one real in another.", "An instability that the Fermi surface causes between the calculated wavevectors could be missed, as could a weak one to a uniform strain.", "The Debye temperature is that of a Debye spectrum with the same mean frequency, and can lie far from the usual one, which rests on the sound waves.", "The dispersion's lines are in the reciprocal axes of the conventional cell, and run from Γ up to the wave that doubles the primitive cell. A point with * is interpolated, which is least sure for the lowest branches, and can make a real mode imaginary.", "Wavevectors q are in the reciprocal axes of the conventional cell.", "The remaining notes are on the crystal's structure and ground state.", "Without a U, r²SCAN can turn an insulating sulfide or selenide with moments into a metal, as r²SCAN did GaV₄S₈ in our tests, though most such metals had no gap in HSE06 either.", "r²SCAN can give a metal moments that are too large, or that the real one lacks, and can choose the wrong order."], "values": {"has_imaginary_modes": false, "highest_frequency_cm-1": 392, "optical_frequencies_at_gamma_cm-1": [99, 111, 111, 118, 126, 128, 129, 138, 156, 159, 160, 164, 166, 187, 202, 218, 220, 236, 240, 247, 252, 258, 260, 261, 272, 276, 277, 280, 283, 295, 303, 344, 353, 355, 357, 367, 371, 372, 380], "frequencies_at_zone_boundary_cm-1": {"q = (0, 1/2, 1/2)": [54, 54, 93, 94, 108, 122, 136, 141, 144, 148, 153, 158, 171, 185, 186, 194, 200, 201, 216, 221, 224, 227, 232, 241, 243, 251, 258, 262, 263, 272, 272, 282, 287, 298, 334, 343, 355, 356, 370, 378, 381, 389], "q = (1/2, 0, 1/2)": [60, 65, 84, 89, 102, 132, 134, 139, 142, 144, 147, 156, 176, 177, 181, 188, 194, 206, 210, 218, 227, 232, 237, 239, 243, 250, 261, 266, 268, 270, 276, 277, 285, 290, 336, 349, 355, 360, 363, 368, 369, 387], "q = (0, 0, 1)": [79, 81, 90, 95, 125, 126, 137, 139, 140, 142, 151, 156, 164, 165, 177, 182, 196, 209, 216, 220, 220, 222, 234, 238, 242, 250, 265, 266, 272, 274, 277, 281, 290, 293, 332, 340, 350, 355, 369, 371, 372, 392], "q = (1/2, 1/2, 0)": [80, 82, 96, 98, 114, 119, 134, 136, 143, 146, 147, 151, 178, 182, 189, 190, 195, 197, 209, 213, 224, 226, 238, 242, 250, 253, 259, 265, 270, 271, 279, 280, 281, 297, 330, 344, 355, 356, 357, 376, 379, 380]}, "dispersion_cm-1": {"(ζ, 0, 0)": {"ζ = 0": [0, 0, 0, 99, 111, 111, 118, 126, 128, 129, 138, 156, 159, 160, 164, 166, 187, 202, 218, 220, 236, 240, 247, 252, 258, 260, 261, 273, 276, 277, 280, 283, 295, 303, 344, 353, 355, 357, 367, 371, 372, 380], "ζ = 1/2*": [51, 80, 89, 97, 107, 129, 131, 134, 140, 147, 148, 157, 173, 174, 178, 188, 192, 203, 206, 215, 225, 231, 238, 243, 247, 259, 261, 266, 270, 272, 274, 276, 287, 290, 337, 346, 355, 360, 362, 367, 370, 387], "ζ = 1": [79, 81, 90, 95, 125, 126, 137, 139, 140, 142, 151, 156, 164, 165, 177, 182, 196, 209, 216, 220, 220, 222, 234, 238, 242, 250, 265, 266, 272, 274, 277, 281, 290, 293, 332, 340, 350, 355, 369, 371, 372, 392]}, "(0, ζ, 0)": {"ζ = 0": [0, 0, 0, 99, 111, 111, 118, 126, 128, 129, 138, 156, 159, 160, 164, 166, 187, 202, 218, 220, 236, 240, 247, 252, 258, 260, 261, 273, 276, 277, 280, 283, 295, 303, 344, 353, 355, 357, 367, 371, 372, 380], "ζ = 1/2*": [49, 76, 98, 103, 111, 114, 127, 139, 140, 145, 151, 162, 169, 181, 185, 194, 198, 203, 208, 222, 223, 232, 241, 241, 249, 254, 257, 261, 262, 272, 274, 281, 284, 298, 333, 343, 355, 357, 371, 374, 383, 388], "ζ = 1": [79, 81, 90, 95, 125, 126, 137, 139, 140, 142, 151, 156, 164, 165, 177, 182, 196, 209, 216, 220, 220, 222, 234, 238, 242, 250, 265, 266, 272, 274, 277, 281, 290, 293, 332, 340, 350, 355, 369, 371, 372, 392]}, "(0, 0, ζ)": {"ζ = 0": [0, 0, 0, 99, 111, 111, 118, 126, 128, 129, 138, 156, 159, 160, 164, 166, 187, 202, 218, 220, 236, 240, 247, 252, 258, 260, 261, 273, 276, 277, 280, 283, 295, 303, 344, 353, 355, 357, 367, 371, 372, 380], "ζ = 1/2*": [51, 51, 80, 97, 107, 117, 129, 133, 141, 143, 148, 148, 159, 166, 173, 181, 192, 198, 205, 218, 223, 240, 241, 246, 251, 256, 262, 269, 272, 273, 280, 285, 291, 297, 340, 342, 354, 360, 369, 370, 371, 387], "ζ = 1": [79, 81, 90, 95, 125, 126, 137, 139, 140, 142, 151, 156, 164, 165, 177, 182, 196, 209, 216, 220, 220, 222, 234, 238, 242, 250, 265, 266, 272, 274, 277, 281, 290, 293, 332, 340, 350, 355, 369, 371, 372, 392]}}, "density_of_states": {"bin_width_cm-1": 20, "percent_of_modes": [0, 0, 1, 2, 5, 5, 7, 7, 6, 8, 6, 8, 8, 12, 6, 0, 2, 7, 7, 3]}, "mean_frequency_cm-1": 226, "mean_frequency_by_element_cm-1": {"Mg": 256, "Mn": 188, "V": 206, "S": 232}, "debye_temperature_of_the_mean_frequency_K": 433, "widest_gap_cm-1": 26, "branch_groups": [{"branches": 34, "range_cm-1": [0, 303], "kinetic_energy_percent": {"S": 55, "Mn": 17, "V": 17, "Mg": 12}}, {"branches": 8, "range_cm-1": [329, 392], "kinetic_energy_percent": {"S": 67, "Mg": 26}}], "zero_point_energy_meV_per_atom": 41.9, "vibrational_free_energy_meV_per_atom": {"50 K": 42, "100 K": 40, "200 K": 26, "298 K": 3, "600 K": -108, "1000 K": -315}, "vibrational_entropy_J_per_K_mol_atoms": {"50 K": 1.7, "100 K": 7.0, "200 K": 18.1, "298 K": 26.6, "600 K": 43.0, "1000 K": 55.6}, "isochoric_heat_capacity_J_per_K_mol_atoms": {"50 K": 4.0, "100 K": 11.9, "200 K": 19.8, "298 K": 22.4, "600 K": 24.3, "1000 K": 24.7}, "isochoric_specific_heat_at_298_K_J_per_g_K": 0.606, "mean_on_site_force_constant_N_per_m": {"Mg": 107, "Mn": 134, "V": 148, "S": 117}, "rms_displacement_along_one_axis_at_298_K_Å": {"Mg": 0.102, "Mn": 0.092, "V": 0.09, "S": 0.099}, "rms_displacement_along_one_axis_at_0_K_Å": {"Mg": 0.058, "Mn": 0.045, "V": 0.045, "S": 0.053}, "rms_displacement_by_axis_at_298_K_Å": {"Mg": {"a": 0.102, "b": 0.103, "c": 0.1}, "Mn": {"a": 0.093, "b": 0.089, "c": 0.095}, "V": {"a": 0.087, "b": 0.091, "c": 0.093}, "S": {"a": 0.095, "b": 0.098, "c": 0.103}}}, "structure": {"cell": {"a": 7.072, "b": 7.233, "c": 10.5}, "sites": [["Mg", "2a", 0, 0, 0], ["Mg", "2b", 0, 0.5, 0.2517], ["Mn", "4d", 0, 0.2457, 0.6134], ["V", "4c", 0.2686, 0, 0.3696], ["S", "4c", 0.235, 0, 0.6028], ["S", "4c", 0.2761, 0, 0.1342], ["S", "4d", 0, 0.2199, 0.3777], ["S", "4d", 0, 0.2606, 0.8547]], "relaxed_in": "r²SCAN", "starting_structure": "a calculated one from the Alexandria database"}, "ground_state": {"method": "r²SCAN", "program": "dft", "energy_above_hull_meV_per_atom": 52, "magnetic_order": "ferromagnetic"}, "notes_on_the_results": {"notes": ["The zone's boundary is listed only where a wave doubles the cell. The softest mode there has 52% of its kinetic energy on S, 27% on V and 15% on Mn.", "The forces are those of its calculated ferromagnetic order at 0 K."]}, "run_times": {"this_property": ["r²SCAN single point, 115 runs (spin-polarised): from 19 s (14 atoms, 6×6×6 k-mesh) to 6.0 min (28 atoms, 108 k-points) on 16 vCPUs, summing to 3.6 h.", "phonopy, phonon spectrum and thermal properties from given force constants (14 atoms): 2 s on 4 vCPUs (AMD EPYC).", "phonopy, phonon density of states from given force constants (14 atoms): 2 s on 4 vCPUs (AMD EPYC).", "phonopy, phonon dispersion from given force constants (14 atoms): 1 s on 4 vCPUs (AMD EPYC).", "Together these used 57 vCPU-hours."]}}